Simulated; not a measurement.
{"formula": "Rb2Ti6O13", "space_group": "C2/m", "property": "refractive index and optical absorption", "method": {"name": "r²SCAN by independent particles, moved to HSE06's gap, without excitons, local fields, phonons or spin–orbit coupling", "program": "dft", "known_error": "In our tests on 54 crystals with direct gaps over 1.2 eV, it missed the refractive index measured below the gap by 3% on average, while Abbe numbers were about a quarter too high, and absorption near the edge was often only half the measured."}, "notes": ["The onsets share the error of HSE06's gap. In our tests on 35 oxides of early transition metals to which it gave over 4 eV, HSE06's gap was always wider than the measured one, mostly an edge of absorption, by 1.0 eV on average.", "Coordinates of k are in the reciprocal axes of the conventional cell.", "The remaining notes are on the crystal's structure and ground state.", "In a wide-gap oxide of Ti, V, Nb, Ta, Mo or W, the gap in r²SCAN is typically 0 to 15% below the measured edge of absorption, by our tests."], "values": {"refractive_index_at_long_wavelengths": 2.11, "electronic_permittivity": 4.45, "refractive_index_at_589_nm": 2.18, "refractive_index_at_589_nm_by_polarisation": {"nearly perpendicular to the bc plane": 2.14, "along b": 2.14, "at 5° from c": 2.25}, "birefringence_at_long_wavelengths": 0.098, "birefringence_at_589_nm": 0.109, "abbe_number": 23, "onset_of_direct_absorption_at_1_per_μm_eV": 4.5, "onset_above_band_gap_eV": 0.15, "onset_of_direct_absorption_at_10_per_μm_eV": 4.68, "direct_absorption_at_589_nm_per_μm": 0, "efficiency_of_an_ideal_solar_cell_0.5_μm_thick_by_direct_absorption_percent": 0.0}, "structure": {"cell": {"a": 15.974, "b": 3.812, "c": 9.123, "beta": 100.49}, "sites": [["Rb", "4i", 0.455, 0, 0.2503], ["Ti", "4i", 0.1144, 0, 0.0953], ["Ti", "4i", 0.1742, 0, 0.4376], ["Ti", "4i", 0.234, 0, 0.78], ["O", "2a", 0, 0, 0], ["O", "4i", 0.0824, 0, 0.2896], ["O", "4i", 0.1393, 0, 0.6155], ["O", "4i", 0.1697, 0, 0.9172], ["O", "4i", 0.2383, 0, 0.2383], ["O", "4i", 0.2963, 0, 0.5718], ["O", "4i", 0.3588, 0, 0.89]], "relaxed_in": "r²SCAN", "starting_structure": "a calculated one from the Materials Project"}, "ground_state": {"method": "r²SCAN", "program": "dft", "energy_above_hull_meV_per_atom": 0, "magnetic_order": "none"}, "notes_on_the_results": {"notes": ["Every transition is moved up by 1.20 eV, which makes the least direct gap 4.49 eV, as in HSE06. The band gap in HSE06 is 4.36 eV, and without phonons nothing is absorbed between the two.", "The transition across r²SCAN's least direct gap, at the zone-boundary point k = (0.5, 0.5, 0), is weak: its Kane energy 2|p|²/m is 0.04 eV, as a mean over polarisations. The first transition at that point whose mean Kane energy is 1 eV or more lies 1.26 eV higher.", "The polarisations' onsets lie close together: their spread, from where one reaches 1 per μm to where all do, is 0.03 eV.", "Up to 11 eV, the mean ε₂, smoothed, has peaks of 7.1 at 5.9 eV and 5.4 at 9.3 eV."]}, "run_times": {"this_property": ["HSE06 single point with band energies (21 atoms, 25 k-points, bands at 7 k-points): 29 s on 16 vCPUs (AMD EPYC).", "r²SCAN single point with independent-particle optics, 2 runs (21 atoms, 60 k-points): 31 s (1 k-point for the optics, 63 empty bands) and 15 min (91 empty bands) on 4 vCPUs (AMD EPYC).", "Together these used 71 vCPU-minutes."]}}